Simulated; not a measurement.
{"formula": "V5Ru6Pt", "space_group": "Immm", "property": "Bader charges", "method": {"name": "r²SCAN, with Bader's analysis of the density", "program": "our DFT code", "known_error": "In our tests on over 100 crystals, our DFT code's and VASP's mean charges of an element differed by 0.01 e in the median, and by about 0.3 e at most, in perchlorates, where our DFT code's match a calculation with all the electrons."}, "notes": ["Sites are numbered by element in the order of the structure's list, and are given only where an element's atoms differ by 0.05 e or more.", "A Bader charge is not an oxidation state: in a salt it's usually smaller, and in an alloy it also counts how the atoms share the space.", "Our own script averages the atoms' charges, and gives any maximum of the density on a bond between two like atoms of a non-metal or metalloid to those atoms.", "Electrons between the atoms, as in an electride, count as an atom's unless the density has a maximum there.", "The values leave out spin–orbit coupling."], "structure": {"cell": {"a": 4.087, "b": 6.54, "c": 12.195}, "sites": [["V", "2a", 0, 0, 0], ["V", "4i", 0, 0, 0.3552], ["V", "4j", 0.5, 0, 0.1828], ["Ru", "4h", 0, 0.2833, 0.5], ["Ru", "8l", 0, 0.227, 0.1703], ["Pt", "2d", 0.5, 0, 0.5]], "relaxed_in": "r²SCAN", "starting_structure": "a calculated one from the Alexandria database"}, "values": {"mean_charges_e": {"V": 1.16, "Ru": -0.81, "Pt": -0.93}, "charges_of_unlike_sites_e": {"Ru1": -0.72, "Ru2": -0.86}, "mean_basin_volumes_Å3": {"V": 9.2, "Ru": 16.6, "Pt": 17.6}}, "ground_state": {"method": "r²SCAN", "program": "our DFT code", "energy_above_hull_meV_per_atom": 71, "magnetic_order": "none"}, "run_times": {"this_property": ["Our DFT code, r²SCAN single point with Bader charges (12 atoms, 540 k-points): 74 s on 4 vCPUs (Intel Xeon)."]}}